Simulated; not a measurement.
{"formula": "CsPbBrF2", "space_group": "Cmcm", "property": "relaxed structure and formation energy", "method": {"name": "r²SCAN", "program": "dft", "known_error": "On oxides and halides in our tests, it missed measured formation enthalpies by 0.07 eV per atom and volumes by 1% on average. Its competing phases and elements may have used any of our builds. Put on one zero, their energies agreed within 0.13 meV per atom in nine of ten, but about one magnetic run in fifty ended in another state."}, "notes": ["The values with spin–orbit coupling rest on a further run, with no atom moved. All the others leave it out. In our tests on four compounds of Pb, formation energies lay 0.12 eV per atom below measured enthalpies on average without the coupling, and 0.03 below with it.", "The hull is built from a list of measured and predicted phases of these elements, in the same method. Most of those were relaxed by a learned potential and then loosely by DFT, which in a few left the potential's cell as it was.", "Without spin–orbit coupling, which lowers free atoms of Tl, Pb, Bi and Po, the cohesive energy is too high.", "The formation energy is relative to bcc Cs, fcc Pb, solid Br₂ and F₂ molecules.", "Our list of phases has no other structure of this formula, so none was compared.", "Without spin–orbit coupling, the gap in r²SCAN of a halide of Tl or Pb is typically about 10% too narrow.", "With spin–orbit coupling a gap in r²SCAN is usually too narrow, so it needn't be nearer the real one than the gap without."], "values": {"formation_energy_eV_per_atom": -2.32, "energy_above_hull_meV_per_atom": 25, "cohesive_energy_eV_per_atom": 3.64, "band_gap_eV": 4.04, "gap_is_direct": false, "least_direct_gap_eV": 4.18, "density_g_per_cm3": 5.52, "volume_Å3_per_atom": 27.55, "magnetic_order": "none", "formation_energy_with_spin_orbit_eV_per_atom": -2.252, "band_gap_with_spin_orbit_eV": 3.57, "least_direct_gap_with_spin_orbit_eV": 3.68, "dimensions_of_bonding": 3, "is_polar": false, "nearest_neighbours_Å": {"Pb–F": 2.34, "Cs–F": 3.01, "Pb–Br": 3.54}, "neighbours": {"Cs": "4 F at 3.01 Å and 4 Br (2 at 3.58 and 2 at 3.72 Å)", "Pb": "4 F at 2.34 Å, 4 Br (2 at 3.54 and 2 at 4.20 Å), 2 Pb at 3.84 Å and 1 Cs at 4.11 Å [1 more Br at 4.53 Å]", "Br": "4 Pb (2 at 3.54 and 2 at 4.20 Å) and 4 Cs (2 at 3.58 and 2 at 3.72 Å)", "F": "2 Pb at 2.34 Å (110° apart) and 2 Cs at 3.01 Å"}, "lowest_mixture_of_other_formulas": [{"formula": "PbF2", "space_group": "Fm-3m", "share_of_atoms": 0.6, "formation_energy_eV_per_atom": -2.557, "structure_is_from": "the Materials Project"}, {"formula": "CsBr", "space_group": "Pm-3m", "share_of_atoms": 0.4, "formation_energy_eV_per_atom": -2.027, "structure_is_from": "the Materials Project"}], "energy_above_that_mixture_meV_per_atom": 25}, "structure": {"cell": {"a": 6.722, "b": 14.092, "c": 5.816}, "sites": [["Cs", "4c", 0, 0.1195, 0.25], ["Pb", "4c", 0, 0.411, 0.25], ["Br", "4c", 0, 0.7327, 0.25], ["F", "8e", 0.3005, 0, 0]], "relaxed_in": "r²SCAN", "before_relaxation": {"source": "a calculated one from the Open Quantum Materials Database", "space_group": "Cmcm", "cell": {"a": 6.312, "b": 13.326, "c": 5.908}, "sites": [["Cs", "4c", 0, 0.1216, 0.25], ["Pb", "4c", 0, 0.4027, 0.25], ["Br", "4c", 0, 0.7482, 0.25], ["F", "8e", 0.2921, 0, 0]]}}, "notes_on_the_results": {"notes": ["DFT reaches this structure both by itself and after a learned potential has taken the relaxation's first steps. No distortion of lower symmetry was looked for, except any that an order of spins or orbitals brings, so the crystal may be unstable against one.", "Through its 4 Br and 4 F, Pb shares edges with 6 Pb, and corners with 4 Pb. That count leaves out Cs.", "No moments survive from a start with parallel spins.", "The band gap is indirect, from Γ to a point near k = (0.33, 0, 0). The least direct gap lies at a point near k = (0.23, 0, 0). Here k is in the reciprocal axes of the conventional cell."]}, "run_times": {"relaxation_and_ground_state": ["The learned potential PET-MAD, first guess at the structure, which DFT may not use (10 atoms): 14 s on 4 vCPUs (Intel Xeon).", "r²SCAN single point, 4 runs (10 atoms): from 6 s (24 k-points) to 18 s (160 k-points) on 4 vCPUs (Intel Xeon), summing to 50 s.", "r²SCAN relaxation, 3 runs (10 atoms): from 10 s (24 k-points, 2 steps) to 19 s (36 k-points, 6 steps) on 4 vCPUs (Intel Xeon), summing to 41 s.", "r²SCAN single point with band energies, 4 runs (10 atoms, 36 k-points): from 11 s (bands at 30 k-points) to 18 s (bands at 43 k-points) on 4 vCPUs (Intel Xeon), summing to 60 s.", "r²SCAN+SOC single point with band energies, 2 runs (10 atoms, 24 k-points): 7 s (with a search for the band edges over many further k-points) and 8 s (bands at 12 k-points) on 16 vCPUs (Intel Xeon).", "Together these used 15 vCPU-minutes."]}}